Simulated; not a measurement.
{"formula": "Rb2NaScBi2", "space_group": "Ibam", "property": "relaxed structure and formation energy", "method": {"name": "r²SCAN+rVV10", "program": "our DFT code"}, "notes": ["A learned potential took the relaxation's first steps, and DFT finished it. No distortion of lower symmetry was looked for, except any that an order of spins or orbitals brings, so the crystal may be unstable against one.", "The values with spin–orbit coupling rest on a further run, with no atom moved. All the others leave it out. In our tests on six compounds, our DFT code and VASP differed by 0.01 eV per atom on average in the coupling's effect on the formation energy.", "The hull is built from a list of measured and predicted phases of these elements, in the same method. Most of those were relaxed by a learned potential and then loosely by DFT, which in a few left the potential's cell as it was.", "In our tests the cohesive energies of 22 transition metals missed by 0.4 eV per atom on average, and a compound carries its elements' errors in proportion.", "Without spin–orbit coupling, which lowers free atoms of Tl, Pb, Bi and Po, the cohesive energy is too high.", "The formation energy is relative to bcc Rb, bcc Na, hcp Sc (ferromagnetic in r²SCAN+rVV10, unlike the real metal; the moments lower that metal by about 40 meV per Sc atom) and rhombohedral Bi.", "Our list of phases has no other structure of this formula, so none was compared.", "With spin–orbit coupling a gap in r²SCAN+rVV10 is usually too narrow, so it needn't be nearer the real one than the gap without."], "caution": "Some of these results are doubtful; see the notes after them.", "structure": {"cell": {"a": 7.416, "b": 16.753, "c": 7.325}, "sites": [["Rb", "8j", 0.2209, 0.176, 0], ["Na", "4a", 0, 0, 0.25], ["Sc", "4b", 0.5, 0, 0.25], ["Bi", "8j", 0.2177, 0.402, 0]], "relaxed_in": "r²SCAN+rVV10", "before_relaxation": {"source": "a calculated one from the Alexandria database", "space_group": "Ibam", "cell": {"a": 7.515, "b": 17.109, "c": 7.413}, "sites": [["Rb", "8j", 0.2225, 0.1752, 0], ["Na", "4a", 0, 0, 0.25], ["Sc", "4b", 0.5, 0, 0.25], ["Bi", "8j", 0.2152, 0.4021, 0]]}}, "values": {"formation_energy_eV_per_atom": -0.703, "energy_above_hull_meV_per_atom": 0, "cohesive_energy_eV_per_atom": 2.72, "band_gap_eV": 1.16, "gap_is_direct": false, "least_direct_gap_eV": 1.18, "density_g_per_cm3": 4.79, "volume_Å3_per_atom": 37.92, "magnetic_order": "none", "formation_energy_with_spin_orbit_eV_per_atom": -0.686, "band_gap_with_spin_orbit_eV": 1.01, "least_direct_gap_with_spin_orbit_eV": 1.05, "dimensions_of_bonding": 3, "is_polar": false, "nearest_neighbours_Å": {"Sc–Bi": 2.94, "Na–Bi": 3.23, "Rb–Bi": 3.79}, "neighbours": {"Rb": "5 Bi (1 at 3.79, 3 at 3.91 and 1 at 3.95 Å), 2 Na at 3.84 Å, 2 Sc at 4.04 Å and 4 Rb (2 at 4.44 and 2 at 4.46 Å) [1 more Bi at 4.61 Å]", "Na": "4 Bi at 3.23 Å, 2 Na at 3.66 Å, 2 Sc at 3.71 Å and 4 Rb at 3.84 Å", "Sc": "4 Bi at 2.94 Å, 2 Sc at 3.66 Å, 2 Na at 3.71 Å and 4 Rb at 4.04 Å", "Bi": "2 Sc at 2.94 Å, 2 Na at 3.23 Å and 5 Rb (1 at 3.79, 3 at 3.91 and 1 at 3.95 Å) [1 more Rb at 4.61 Å]"}, "lowest_mixture_of_other_formulas": [{"formula": "Rb3ScBi2", "space_group": "Ibam", "share_of_atoms": 0.667, "formation_energy_eV_per_atom": -0.643, "structure_is_by_analogy": true}, {"formula": "Na3Bi", "space_group": "P6_3cm", "share_of_atoms": 0.222, "formation_energy_eV_per_atom": -0.495, "structure_is_by_analogy": true}, {"formula": "ScBi", "space_group": "P6_3/mmc", "share_of_atoms": 0.111, "formation_energy_eV_per_atom": -0.864, "structure_is_from": "our own calculations"}], "energy_above_that_mixture_meV_per_atom": -68}, "notes_on_the_results": {"notes": ["The relaxed crystal is itself among the listed phases, one from Alexandria.", "No moments survive from a start with parallel spins.", "The band gap is indirect, from a point near k = (0.5, 0, 0) to the zone-boundary point k = (0, 1, 0). The least direct gap lies at a point near k = (0.52, 0, 0). Here k is in the reciprocal axes of the conventional cell.", "Spin–orbit coupling narrows the gap in r²SCAN+rVV10 little, if at all. In our tests on such compounds of Pb, Bi or Po, that gap was typically 20 to 30% narrower than HSE06's, which may itself be too wide."], "on_the_method": {"known_error": "On compounds with a large volume per atom in our tests, it missed measured formation enthalpies by 0.06 eV per atom and volumes by 1.7% on average. Its competing phases and elements may have used any of our builds. Put on one zero, their energies agreed within 0.13 meV per atom in nine of ten, but about one magnetic run in fifty ended in another state."}}, "run_times": {"relaxation_and_ground_state": ["The learned potential PET-MAD, first guess at the structure, which DFT may not use (12 atoms): 12 s on 4 vCPUs (AMD EPYC).", "Our DFT code, r²SCAN+rVV10 single point, 2 runs (12 atoms): 22 s (16 k-points) and 27 s (3×3×3 k-mesh, spin-polarised) on 4 vCPUs (Intel Xeon).", "Our DFT code, r²SCAN+rVV10 relaxation, 2 runs (12 atoms): 8 s (75 k-points, 2 steps) and 13 s (3×3×3 k-mesh, 6 steps) on 16 vCPUs (Intel Xeon).", "Our DFT code, r²SCAN+rVV10 single point with band energies, 2 runs (12 atoms, 24 k-points): 7 s (bands at 47 k-points) and 9 s (bands at 39 k-points) on 16 vCPUs.", "Our DFT code, r²SCAN+rVV10 single point with band energies (12 atoms, 24 k-points, bands at 10 k-points): 14 s on 4 vCPUs (Intel Xeon).", "Our DFT code, r²SCAN+rVV10+SOC single point with band energies, 2 runs (12 atoms, 16 k-points): 20 s (bands at 12 k-points) and 32 s (with a search for the band edges over many further k-points) on 16 vCPUs (Intel Xeon).", "Together these used 29 vCPU-minutes."]}}